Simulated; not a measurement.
{"formula": "Rb2SiF6", "space_group": "Fm-3m", "property": "phonon spectrum", "method": {"name": "harmonic phonons by finite displacements in r²SCAN", "program": "The DFT code for the forces and phonopy 4.13 for the interpolation, with our own scripts for the force constants and sums", "known_error": "In our tests of r²SCAN on insulators without moments, the highest optical frequency at Γ, without any longitudinal shift, was typically 1.3% from the measured one (91 crystals) and the entropy at 298 K 1.2% (62), with nine in ten within about 6 and 4%, but one soft polar mode was 30% too low."}, "notes": ["The force constants are from frozen waves at 8 distinct wavevectors, on a superlattice that is at least 23 Å across.", "The LO–TO splitting is from Born charges and ε∞ found by perturbation theory with r²SCAN.", "The optical frequencies at Γ are without the shift of the longitudinal modes.", "The sums over the modes are given whether or not the crystal survives to each temperature, and leave out anharmonicity and thermal expansion.", "An instability between the calculated wavevectors could be missed, as could a weak one to a uniform strain.", "The Debye temperature is that of a Debye spectrum with the same mean frequency, and can lie far from the usual one, which rests on the sound waves.", "The dispersion's lines are in the reciprocal axes of the conventional cell, and run from Γ up to the wave that doubles the primitive cell. At ζ = 0 the longitudinal modes have their shift for that direction.", "The remaining notes are on the crystal's structure and ground state.", "The gap of a halide in r²SCAN is typically 25 to 35% too narrow, by our tests."], "structure": {"cell": {"a": 8.406}, "sites": [["Rb", "8c", 0.25, 0.25, 0.25], ["Si", "4a", 0, 0, 0], ["F", "24e", 0.202, 0, 0]], "relaxed_in": "r²SCAN", "starting_structure": "a calculated one from the Materials Project"}, "values": {"has_imaginary_modes": false, "highest_frequency_cm-1": 791, "optical_frequencies_at_gamma_cm-1": [83, 83, 83, 85, 85, 85, 107, 107, 107, 265, 265, 265, 398, 398, 398, 470, 470, 470, 474, 474, 642, 726, 726, 726], "highest_longitudinal_frequency_at_gamma_cm-1": 791, "frequencies_at_zone_boundary_cm-1": {"L": [41, 41, 74, 74, 84, 86, 95, 95, 99, 106, 106, 107, 265, 268, 268, 397, 397, 406, 471, 471, 480, 480, 481, 642, 720, 720, 783], "X": [62, 62, 64, 64, 69, 86, 97, 97, 106, 106, 108, 109, 267, 267, 268, 396, 396, 406, 472, 472, 473, 484, 499, 642, 728, 728, 758]}, "dispersion_cm-1": {"(ζ, 0, 0)": {"ζ = 0": [0, 0, 0, 83, 83, 83, 85, 85, 85, 107, 107, 152, 265, 265, 265, 398, 398, 398, 470, 470, 475, 475, 482, 642, 726, 726, 791], "ζ = 1/2": [33, 33, 60, 78, 81, 81, 85, 90, 90, 107, 107, 141, 266, 266, 267, 397, 397, 402, 471, 471, 474, 482, 487, 642, 727, 727, 776], "ζ = 1": [62, 62, 64, 64, 69, 86, 97, 97, 106, 106, 108, 109, 267, 267, 268, 396, 396, 406, 472, 472, 473, 484, 499, 642, 728, 728, 758]}, "(ζ, ζ, 0)": {"ζ = 0": [0, 0, 0, 83, 83, 83, 85, 85, 85, 107, 107, 152, 265, 265, 265, 398, 398, 398, 470, 470, 475, 475, 482, 642, 726, 726, 791], "ζ = 1/2": [42, 51, 73, 75, 76, 89, 89, 90, 94, 103, 108, 123, 266, 267, 268, 397, 400, 401, 471, 475, 479, 480, 483, 642, 720, 734, 770], "ζ = 1": [62, 62, 64, 64, 69, 86, 97, 97, 106, 106, 108, 109, 267, 267, 268, 396, 396, 406, 472, 472, 473, 484, 499, 642, 728, 728, 758]}, "(ζ, ζ, ζ)": {"ζ = 0": [0, 0, 0, 83, 83, 83, 85, 85, 85, 107, 107, 152, 265, 265, 265, 398, 398, 398, 470, 470, 475, 475, 482, 642, 726, 726, 791], "ζ = 1/4": [27, 27, 54, 81, 81, 85, 85, 89, 89, 107, 107, 139, 265, 267, 267, 398, 398, 402, 471, 471, 477, 477, 482, 642, 723, 723, 787], "ζ = 1/2": [41, 41, 74, 74, 84, 86, 95, 95, 99, 106, 106, 107, 265, 268, 268, 397, 397, 406, 471, 471, 480, 480, 481, 642, 720, 720, 783]}}, "density_of_states": {"bin_width_cm-1": 40, "percent_of_modes": [2, 14, 26, 2, 0, 0, 11, 0, 0, 7, 4, 12, 6, 0, 0, 0, 4, 0, 8, 3]}, "mean_frequency_cm-1": 306, "mean_frequency_by_element_cm-1": {"Rb": 81, "Si": 564, "F": 338}, "debye_temperature_of_the_mean_frequency_K": 587, "widest_gap_cm-1": 143, "branch_groups": [{"branches": 12, "range_cm-1": [0, 152], "kinetic_energy_percent": {"Rb": 50, "F": 45}}, {"branches": 3, "range_cm-1": [265, 269], "kinetic_energy_percent": {"F": 100}}, {"branches": 3, "range_cm-1": [396, 406], "kinetic_energy_percent": {"F": 100}}, {"branches": 5, "range_cm-1": [470, 499], "kinetic_energy_percent": {"F": 91}}, {"branches": 1, "range_cm-1": [642, 642], "kinetic_energy_percent": {"F": 100}}, {"branches": 3, "range_cm-1": [720, 791], "kinetic_energy_percent": {"Si": 64, "F": 36}}], "zero_point_energy_meV_per_atom": 56.9, "vibrational_free_energy_meV_per_atom": {"50 K": 56, "100 K": 52, "200 K": 36, "298 K": 12, "600 K": -100, "1000 K": -305}, "vibrational_entropy_J_per_K_mol_atoms": {"50 K": 4.3, "100 K": 10.6, "200 K": 20.2, "298 K": 27.5, "600 K": 42.8, "1000 K": 55.0}, "isochoric_heat_capacity_J_per_K_mol_atoms": {"50 K": 7.0, "100 K": 11.2, "200 K": 16.7, "298 K": 19.9, "600 K": 23.3, "1000 K": 24.3}, "isochoric_specific_heat_at_298_K_J_per_g_K": 0.572, "mean_on_site_force_constant_N_per_m": {"Rb": 38, "Si": 641, "F": 173}, "rms_displacement_along_one_axis_at_298_K_Å": {"Rb": 0.147, "Si": 0.129, "F": 0.159}, "rms_displacement_along_one_axis_at_0_K_Å": {"Rb": 0.053, "Si": 0.05, "F": 0.07}}, "measured": ["The measured highest infrared-active phonon that isn't an LO mode is 732 cm⁻¹, by infrared absorption, on a powder (Butucelba, thesis, 1971).", "A measured frequency includes anharmonicity, which a harmonic one leaves out, and a mode that the measurement doesn't see can lie higher."], "ground_state": {"method": "r²SCAN", "program": "dft", "energy_above_hull_meV_per_atom": 0, "magnetic_order": "none"}, "notes_on_the_results": {"notes": ["The zone's boundary is listed only where a wave doubles the cell. The softest mode there has 52% of its kinetic energy on Rb, 38% on F and 10% on Si, and moves the atoms mostly across the wavevector."]}, "run_times": {"this_property": ["r²SCAN single point, 12 runs: from 6 s (9 atoms, 4×4×4 k-mesh) to 23 s (18 atoms, 32 k-points) on 4 vCPUs (AMD EPYC), summing to 3.3 min.", "r²SCAN single point, 24 runs (36 atoms, 16 k-points): 11 to 23 s each on 16 vCPUs (AMD EPYC), summing to 5.7 min.", "r²SCAN DFPT permittivity and Born charges with their ground state (9 atoms, 4×4×4 k-mesh, further k-points of its own for the field's response): 16 s on 4 vCPUs (AMD EPYC).", "phonopy, phonon spectrum and thermal properties from given force constants (9 atoms): 3 s on 4 vCPUs (AMD EPYC).", "phonopy, phonon density of states from given force constants (9 atoms): 3 s on 4 vCPUs (AMD EPYC).", "phonopy, phonon dispersion from given force constants (9 atoms): 2 s on 4 vCPUs (AMD EPYC).", "Together these used 1.8 vCPU-hours."]}}